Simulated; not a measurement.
{"formula": "TiWRh6", "space_group": "P4/mmm", "property": "Bader charges", "method": {"name": "r²SCAN, with Bader's analysis of the density", "program": "our DFT code", "known_error": "In our tests on over 100 crystals, our DFT code's and VASP's mean charges of an element differed by 0.01 e in the median, and by about 0.3 e at most, in perchlorates, where our DFT code's match a calculation with all the electrons."}, "notes": ["A Bader charge is not an oxidation state: in a salt it's usually smaller, and in an alloy it also counts how the atoms share the space.", "Our own script averages the atoms' charges, and gives any maximum of the density on a bond between two like atoms of a non-metal or metalloid to those atoms.", "Electrons between the atoms, as in an electride, count as an atom's unless the density has a maximum there.", "The values leave out spin–orbit coupling."], "values": {"mean_charges_e": {"Ti": 1.56, "W": 1.13, "Rh": -0.45}, "mean_basin_volumes_Å3": {"Ti": 9.0, "W": 13.0, "Rh": 15.0}}, "structure": {"cell": {"a": 5.406, "c": 3.83}, "sites": [["Ti", "1a", 0, 0, 0], ["W", "1c", 0.5, 0.5, 0], ["Rh", "2f", 0, 0.5, 0], ["Rh", "4k", 0.2521, 0.2521, 0.5]], "relaxed_in": "r²SCAN", "starting_structure": "a calculated one from the Alexandria database"}, "ground_state": {"method": "r²SCAN", "program": "our DFT code", "energy_above_hull_meV_per_atom": 0, "magnetic_order": "none"}, "run_times": {"this_property": ["Our DFT code, r²SCAN single point with Bader charges (8 atoms, 784 k-points): 21 s on 4 vCPUs (AMD EPYC)."]}}